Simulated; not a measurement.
{"formula": "MoTe4Br", "space_group": "P-1", "property": "band gap under pressure", "method": {"name": "r²SCAN+rVV10, from cells of slightly less and more volume with the shape and atoms relaxed, at 0 K", "program": "dft", "known_error": "In our tests of r²SCAN on nine mostly stiff crystals without moments, the gap's dE/d ln V was on average 1.0 eV from the measured one and its dE/dP 7 meV per GPa, though a soft crystal's error per GPa can be many times that."}, "notes": ["Its molecules, chains or layers are only weakly bound to one another, so the modulus, and any slope per GPa, is rough.", "The slopes leave out spin–orbit coupling, which can change them.", "The remaining notes are on the crystal's structure and ground state.", "Without spin–orbit coupling, a narrow gap in r²SCAN+rVV10 of a compound of Sb, Te, Hg or Tl can be too wide as well as too narrow."], "caution": "Some of these results are doubtful; see the notes after them.", "structure": {"cell": {"a": 6.848, "b": 7.882, "c": 7.962, "alpha": 112.76, "beta": 102.87, "gamma": 101.44}, "sites": [["Mo", "2i", 0.2177, 0.5001, 0.4985], ["Te", "2i", 0.0354, 0.3851, 0.7283], ["Te", "2i", 0.1214, 0.8311, 0.6748], ["Te", "2i", 0.3895, 0.3578, 0.1906], ["Te", "2i", 0.4611, 0.2625, 0.5646], ["Br", "2i", 0.2561, 0.901, 0.083]], "relaxed_in": "r²SCAN+rVV10", "starting_structure": "a calculated one from the Materials Project"}, "values": {"gap_slope_with_pressure_meV_per_GPa": -70.9, "gap_slope_with_log_volume_eV": 1.5, "least_direct_gap_slope_with_log_volume_eV": 0.71, "hydrostatic_bulk_modulus_GPa": 21.1}, "ground_state": {"method": "r²SCAN+rVV10", "program": "dft", "energy_above_hull_meV_per_atom": 0, "band_gap_eV": 0.94, "band_gap_with_spin_orbit_eV": 0.92, "magnetic_order": "none"}, "notes_on_the_results": {"notes": ["With 2% less and more volume (steps of 0.02 in ln V), and the shape and atoms relaxed, the pressure changes by +0.46 and −0.38 GPa, which is a bulk modulus of 21.1 GPa. Each 1% of volume changes a by 0.12%, b by 0.48% and c by 0.57%, and the angles too.", "The r²SCAN+rVV10 gap changes by −30 meV when squeezed and by +30 meV when stretched, so dE/d ln V is 1.50 eV and dE/dP is −70.9 meV per GPa.", "The least direct gap changes by −16 meV when squeezed and by +12 meV when stretched, so its dE/d ln V is 0.71 eV and its dE/dP is −33.8 meV per GPa.", "A slope of under 1 eV in the volume is within the method's error, so even its sign is unsure."]}, "run_times": {"this_property": ["r²SCAN+rVV10 relaxation in a fixed cell, 11 runs (12 atoms, 120 k-points): from 26 s (3 steps) to 72 s (7 steps) on 16 vCPUs (AMD EPYC), summing to 6.8 min.", "r²SCAN+rVV10 single point with band energies, 3 runs (12 atoms): from 11 s (80 k-points, bands at 39 k-points) to 14 s (36 k-points, bands at 79 k-points) on 16 vCPUs (AMD EPYC), summing to 39 s.", "Together these used 2.0 vCPU-hours."]}}